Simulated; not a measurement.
{"formula": "BaRhB", "space_group": "P4/nmm", "property": "optical response and colour of a metal", "method": {"name": "r²SCAN+rVV10", "program": "dft", "known_error": "In our tests on 21 metals, its reflectance near 633 nm missed the measured one by 4 percentage points in the median, but by 19 to 28 in copper, TiN and AuAl₂, and in an earlier test by 38 in VN."}, "notes": ["The spectrum is that of independent particles, without local fields or spin–orbit coupling. The free electrons' damping isn't calculated, but taken as 0.1 eV. The transitions between bands are smeared by 0.1 eV, and their lifetimes, which would smooth peaks and dips, are left out.", "Local fields would change ε most for light polarised perpendicular to its layers."], "caution": "Some of these results are doubtful; see the notes after them.", "structure": {"origin_choice": 2, "cell": {"a": 3.906, "c": 9.63}, "sites": [["Ba", "2c", 0.25, 0.25, 0.2851], ["Rh", "2a", 0.75, 0.25, 0], ["B", "2c", 0.25, 0.25, 0.9156]], "relaxed_in": "r²SCAN+rVV10", "starting_structure": "a calculated one from the Alexandria database"}, "values": {"unscreened_plasma_energy_of_free_electrons_eV": null, "reflectance_percent": null, "colour_CIELAB": null}, "ground_state": {"method": "r²SCAN+rVV10", "program": "dft", "energy_above_hull_meV_per_atom": 7, "magnetic_order": "antiferromagnetic"}, "notes_on_the_results": {"notes": ["The DFT code's run for the spectrum lost most of the crystal's weak moments, so these figures aren't those of its magnetic state. They aren't given as values.", "The free electrons' plasma energy is 2.43 eV (2.6 across c and 2.1 along c). The plasmon is given for light polarised across c, where the crystal conducts best. That polarisation's ε₁ first rises through zero at 1.62 eV, but with an ε₂ of 9.3 that is too damped to count as a plasmon. The lowest zero that is sharp, or has little loss, is the plasmon at 9.33 eV. By axis, the lowest plasmons are: none under 8 eV (a zero at 1.62 eV is too damped) across c and 6.65 eV (a zero at 1.31 eV is too damped) along c.", "The transitions between bands give a mean ε₂ of 40 at 0.5 eV, 17 at 1 eV, 8.4 at 2 eV, 7.4 at 3 eV and 4.4 at 5 eV. Up to 8 eV, it has a local peak of 5.5 at 6.3 eV. For light polarised across c, their ε₂ is already over 1 at 0.3 eV, the lowest energy that is looked at, so no onset is given. A clear window, in which it stays under 1 just above the plasmon, is looked for only where the plasmon lies under 5 eV.", "At 633 nm (1.96 eV) the mean ε is 3.1 + 8.2i, which carries no surface plasmon at this wavelength, so that the quality −ε₁/ε₂ counts as 0, and a flat surface reflects 33%, as a mean over polarisations. By axis, ε is 2.6 + 9.7i across c and 4.1 + 5.0i along c. By axis it reflects 38% across c and 24% along c, a contrast of 14 points.", "It reflects 29% at 450 nm, 35% at 550 nm and 33% at 650 nm. In daylight that is a lightness L* of 65, with a* = −1 (red is positive and green negative) and b* = 5 (yellow is positive and blue negative), for a chroma of 5.", "An opaque piece absorbs 58% of sunlight (AM1.5G), and a free film 10 nm thick, with its ε averaged over directions, would pass 47% of daylight.", "A sphere of it in water, far smaller than the wavelength, has a cross-section for absorption, in μm² for each μm³, of 20 from 400 to 700 nm and 13 from 700 to 1350 nm, as means over photon energy. It has no strong, clear peak between 0.5 and 5 eV, but rises to 54 by 5 eV. The sphere's plasmon needs ε₁ near −3.5 and a small ε₂.", "From 800 to 2500 nm the transitions between bands give a mean ε₂ of 19. Within that range their ε₂ is 40 at 0.5 eV, 25 at 0.75 eV, 17 at 1 eV, 11 at 1.25 eV and 7.9 at 1.5 eV.", "From 1.32 eV to 1.62 eV, ε₁ is negative for one polarisation and positive for another, and that is the widest of several such stretches. But to count as hyperbolic it has to be larger in size than ε₂ in both, and no such range is 0.05 eV wide. Within that stretch it comes nearest at 1.43 eV, where ε is −2.9 + 11i across c and 1.1 + 4.4i along c.", "The remaining notes are on the crystal's structure and ground state.", "Only some starts reach its moments, and DFT often gives such a metal moments that the real one lacks, so this one's may not be real."]}, "run_times": {"this_property": ["r²SCAN+rVV10 single point with independent-particle optics (6 atoms, 588 k-points, 62 empty bands, k·p interpolation between the k-points, spin-polarised): 73 min on 4 vCPUs (AMD EPYC)."]}}